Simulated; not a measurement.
{"formula": "EuYSi2O7", "space_group": "C2", "property": "Bader charges", "method": {"name": "r²SCAN, with Bader's analysis of the density", "program": "our DFT code", "known_error": "In our tests on over 100 crystals, our DFT code's and VASP's mean charges of an element differed by 0.01 e in the median, and by about 0.3 e at most, in perchlorates, where our DFT code's match a calculation with all the electrons."}, "notes": ["Sites are numbered by element in the order of the structure's list, and are given only where an element's atoms differ by 0.05 e or more.", "A Bader charge is not an oxidation state: in a salt it's usually smaller, and in an alloy it also counts how the atoms share the space.", "Our own script averages the atoms' charges, and gives any maximum of the density on a bond between two like atoms of a non-metal or metalloid to those atoms.", "The remaining notes are on the crystal's structure and ground state.", "r²SCAN puts Eu's filled 4f levels too high, which narrows the gap of a compound of divalent Eu or closes it, and its volume can be 5% too small. It also binds trivalent Eu too weakly, by about 0.6 eV for each Eu atom beyond its usual error, in our test against measurement.", "Beside the open 4f shell of trivalent Ce, Eu or Yb, the gap in r²SCAN usually opens at the 4f levels, and was 4 to 8 times too narrow in our tests on five oxides.", "r²SCAN can choose the wrong magnetic order, or give one to a crystal that really has none."], "caution": "The crystal's structure or ground state is in some doubt; see the notes after the results.", "structure": {"cell": {"a": 6.958, "b": 9.121, "c": 4.717, "beta": 101.81}, "sites": [["Eu", "2a", 0, 0, 0], ["Y", "2a", 0, 0.6129, 0], ["Si", "4c", 0.2153, 0.3034, 0.4125], ["O", "2b", 0, 0.2898, 0.5], ["O", "4c", 0.1229, 0.8044, 0.286], ["O", "4c", 0.226, 0.4528, 0.2265], ["O", "4c", 0.242, 0.1588, 0.2204]], "relaxed_in": "r²SCAN", "starting_structure": "a calculated one from the Alexandria database"}, "values": {"mean_charges_e": {"Eu": 2.18, "Y": 2.31, "Si": 3.33, "O": -1.59}, "charges_of_unlike_sites_e": {"O1": -1.71, "O2": -1.56, "O3": -1.59, "O4": -1.57}, "mean_basin_volumes_Å3": {"Eu": 15.9, "Y": 13.0, "Si": 2.8, "O": 16.0}}, "ground_state": {"method": "r²SCAN", "program": "our DFT code", "energy_above_hull_meV_per_atom": 10, "magnetic_order": "ferromagnetic", "kind_of_order_is_decided_in_this_method": false}, "notes_on_the_results": {"notes": ["The remaining notes are on the crystal's structure and ground state.", "Its Eu has a moment of about 6 μB, which marks it as trivalent, or nearly so. The real trivalent ion has no moment in its ground state, since its orbital moment, which is left out here, cancels its spin. r²SCAN also puts its one empty majority-spin 4f level at or just above the Fermi level, which closes any real gap or makes it far too narrow.", "The magnetic order is undecided, since the lowest states are too close to rank with confidence.", "The gap depends on the order: in r²SCAN and on the same k-points, another state, with opposed spins and no net moment, has a gap that is 0.05 eV wider."]}, "run_times": {"this_property": ["Our DFT code, r²SCAN single point with Bader charges (11 atoms, 288 k-points, spin-polarised): 75 s on 16 vCPUs (Intel Xeon)."]}}